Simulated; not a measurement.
{"formula": "K2CoO3", "space_group": "Cmcm", "property": "magnetocrystalline anisotropy and orbital moments", "method": {"name": "r²SCAN with spin–orbit coupling, in the projected form, by second variation", "program": "dft", "known_error": "Our tests hardly cover such a crystal, and so don't give its error. r²SCAN has no unique form for spins that can tilt. On 60 random magnets with small cells, in the DFT code but with older PAW data and coarser k-meshes, the spin–orbit part in its multicollinear form, which we trust less, differed from the projected form's by a median of 21%, and had the other sign for 6. In the projected form, second variation came within 10% of self-consistent runs for 56 of the 58 of those that had both."}, "notes": ["The anisotropy is for 0 K, and includes the dipolar energy. We haven't tested the orbital moments against measurements.", "An element's sites are numbered as they come in the structure.", "The remaining notes are on the crystal's structure and ground state.", "In our tests on oxides, the gap in r²SCAN with a U missed measured ones by 0.5 eV on average, and was about as often too wide as too narrow.", "r²SCAN+U can choose the wrong magnetic order, or give one to a crystal that really has none."], "caution": "Some of these results are doubtful; see the notes after them.", "structure": {"cell": {"a": 9.719, "b": 6.975, "c": 5.293}, "sites": [["K", "8g", 0.1607, 0.1539, 0.25], ["Co", "4c", 0, 0.5765, 0.25], ["O", "4c", 0, 0.8314, 0.25], ["O", "8e", 0.375, 0, 0]], "relaxed_in": "r²SCAN+U (U = 2.3 eV on Co)", "starting_structure": "a calculated one from the Alexandria database"}, "values": {"anisotropy_constant_MJ_per_m3": 0.17, "anisotropy_energy_meV_per_magnetic_atom": 0.097, "easy_axis": "c", "hard_axis": "b", "direction_is_clear_of_the_known_error": null, "orbital_moments_μB": {"spins along c": {"Co": 0.046, "O1": 0.008}, "spins along a": {"Co": 0.044, "O1": 0.008}}}, "ground_state": {"method": "r²SCAN+U", "program": "dft", "energy_above_hull_meV_per_atom": 33, "magnetic_order": "antiferromagnetic"}, "notes_on_the_results": {"notes": ["In the calculated order, spins are opposed in all of the Co–Co pairs at 2.85 Å. The real crystal's pattern can be another.", "These values may be far off, even in sign, since it is an insulator whose Co has 4 of one spin's d orbitals, and 1 of the other's, over 80% full.", "Spin–orbit coupling is added to the collinear state by second variation. In r²SCAN the spin moments within atomic spheres are Co ±1.95, O1 ±0.50 μB. This calculation leaves out the U, so its moments and gap differ from the ground state's. The magnetic atoms are taken to be those of Co. Without spin–orbit coupling, and on a rough k-mesh, the gap is about 1.0 eV.", "The easiest direction comes out as c. Spins along a cost 0.097 meV per magnetic atom more, and along b, the hardest, 0.347. The barrier between the first two is K = 0.173 MJ/m³, to within about 0.006 from the k-points and their smearing. In our tests on insulators semilocal functionals have missed by as much as this K, so which direction is easiest is in some doubt.", "In meV per magnetic atom, the energy along a less that along c is made of +0.124 from spin–orbit coupling in second variation and −0.027 from the dipolar fields between the atoms (without a sample's shape). Half the change in each element's spin–orbit energy is K −0.004, Co +0.150, O −0.020. That splits what two elements cause together equally between them, and would add up to the first part if second order were exact.", "Orbital moments are means over a site's atoms, projected on orthogonalised (Löwdin) atomic orbitals, in second variation, and positive where parallel to the atom's spin.", "The dipolar part is summed over the spin density of the run without spin–orbit coupling. It leaves out each atom's field on itself, taking an atom to be all the points that lie nearest to it.", "In its projected form, r²SCAN sees the spin density only along the direction that is being tested, so a tilt of the spins away from that direction has no exchange field.", "The finest k-mesh has 840 points, with a smearing of 0.05 eV. The directions are compared by their free energies at that smearing. The PAW data and the cutoff, of 594 eV, are the defaults of the DFT code.", "The remaining notes are on the crystal's structure and ground state.", "The crystal lies 33 meV per atom above another structure of this formula, one from Alexandria in space group Cmce."]}, "run_times": {"this_property": ["r²SCAN single point, 2 runs (12 atoms, spin-polarised): 21 s (75 k-points) and 27 s (105 k-points) on 4 vCPUs (Intel Xeon).", "NumPy and SciPy, dipolar sum over the spin density: 10 s on 4 vCPUs (Intel Xeon).", "r²SCAN single point with force-theorem magnetic anisotropy, continued from the converged state (12 atoms, 105 k-points, 840-point k-mesh for the non-self-consistent bands, spin-polarised): 3.5 min on 4 vCPUs (Intel Xeon).", "Together these used 18 vCPU-minutes."]}}